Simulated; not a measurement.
{"formula": "Na3As", "space_group": "P6_3/mmc", "property": "dielectric response", "method": {"name": "r²SCAN perturbation theory, at 0 K", "program": "dft", "known_error": "In our tests against measurements, in r²SCAN, electronic permittivities of main-group and closed-shell compounds were typically 4% too high (65 crystals), and static ones under 20 were 4% off (85, mostly measured at room temperature)."}, "notes": ["In our tests on crystals that have gaps under 1.5 eV and no Pb or Bi, the electronic permittivity was up to 40% off.", "The indices and the reflectance, at normal incidence, hold well below the gap and above the vibrations, and the polarisability is by Clausius and Mossotti's relation. A single permittivity is a mean over directions, and the single index and the reflectance follow from the mean electronic permittivity. The principal indices are listed lowest first, and the birefringence is their spread.", "Tensors have x along a and y in the plane of a and b, and a Born tensor is that of the atom at its site's listed position, with a row for each direction of the field. An element's sites are numbered in the structure's order.", "The listed frequencies are harmonic, at Γ and transverse, with each degenerate set given once. Stability away from Γ wasn't calculated."], "caution": "Some of these results are doubtful; see the notes after them.", "values": {"static_permittivity": 13.0, "electronic_permittivity": 7.25, "ionic_permittivity": 5.74, "refractive_index": 2.69, "principal_refractive_indices": [2.683, 2.697, 2.697], "birefringence": 0.014, "reflectance_below_the_gap": 0.21, "electronic_polarisability_Å3_per_formula_unit": 15.9, "static_permittivity_tensor": [[13.4, 0, 0], [0, 13.4, 0], [0, 0, 12.2]], "electronic_permittivity_tensor": [[7.27, 0, 0], [0, 7.27, 0], [0, 0, 7.2]], "born_charges_e": [{"site": "Na1", "mean": 0.86, "tensor": [[1.03, 0, 0], [0, 1.03, 0], [0, 0, 0.52]]}, {"site": "Na2", "mean": 0.94, "tensor": [[0.87, 0, 0], [0, 0.87, 0], [0, 0, 1.08]]}, {"site": "As", "mean": -2.74, "tensor": [[-2.77, 0, 0], [0, -2.77, 0], [0, 0, -2.67]]}], "infrared_active_frequencies_cm-1": [102, 120, 162, 211], "permittivity_that_each_adds": [0.59, 3.64, 1.08, 0.43], "other_optical_frequencies_cm-1": [63, 91, 98, 125, 145, 149, 162, 205, 213, 217], "highest_polar_longitudinal_frequency_cm-1": 224}, "structure": {"cell": {"a": 5.04, "c": 8.976}, "sites": [["Na", "2b", 0, 0, 0.25], ["Na", "4f", "1/3", "2/3", 0.5808], ["As", "2c", "1/3", "2/3", 0.25]], "relaxed_in": "r²SCAN", "starting_structure": "a calculated one from the Materials Project"}, "ground_state": {"method": "r²SCAN", "program": "dft", "energy_above_hull_meV_per_atom": 0, "magnetic_order": "none"}, "notes_on_the_results": {"notes": ["The k-mesh may be coarse for the vibrations. It wasn't refined further, since a small error in their forces would change the static permittivity by under 4%.", "The least direct gap is only 0.68 eV in r²SCAN, whose gaps are usually too narrow, so the electronic permittivity and the figures that grow with it may be too large. In our tests r²SCAN's ε∞ was 7% above measurement in GaAs, but 29% in Cu₂O, whose band edge has d states.", "Of the 5.74 that the ions add to the mean permittivity, 3.64 comes from the vibration at 120 cm⁻¹ (kinetic energy 62% Na and 38% As), 1.08 from that at 162 cm⁻¹ (69% Na and 31% As) and 0.59 from that at 102 cm⁻¹ (83% Na and 17% As). The polar vibrations' mean frequency, weighted by what each adds and taken over inverse squares, is 126 cm⁻¹.", "The lowest optical vibration's kinetic energy is 78% As and 22% Na, and the highest one's 100% Na.", "The structure's symmetry forbids piezoelectricity.", "The remaining notes are on the crystal's structure and ground state.", "At its size, the gap in r²SCAN is typically 20 to 40% too narrow, by our tests, and can be under half the real one."]}, "run_times": {"this_property": ["r²SCAN DFPT Γ-point phonons, permittivity and Born charges with their ground state (8 atoms, 320 k-points, further k-points of its own for the field's response): 54 s on 16 vCPUs (Intel Xeon)."]}}